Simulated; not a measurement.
{"formula": "La2MgO2Se2", "space_group": "P-4m2", "property": "electric field gradients and quadrupole couplings", "method": {"name": "r²SCAN", "program": "dft", "known_error": "In our tests on 74 crystals, 83 quadrupole couplings of various elements lay typically 10% from the measured ones, and within 25% four times in five, though small ones can be far off."}, "notes": ["The gradients are for atoms at rest. Vzz is the tensor's principal value of largest size. A coupling is the size of eQVzz/h, for the isotope's tabulated quadrupole moment Q (Stone, IAEA, INDC(NDS)-0833, 2021). A site's number counts its element's sites in the structure's order.", "The remaining notes are on the crystal's structure and ground state.", "The gap in r²SCAN is typically 20 to 30% too narrow, by our tests."], "caution": "Some of these results are doubtful; see the notes after them.", "values": {"sites": {"La": {"Vzz_1e21_V_per_m2": 8.74, "asymmetry": 0.28, "Vzz_axis": "along c", "isotope": "139La", "quadrupole_coupling_size_MHz": 43.5, "highest_NQR_line_MHz": 9.25}, "Mg": {"Vzz_1e21_V_per_m2": -0.37, "asymmetry": 0.0, "isotope": "25Mg", "quadrupole_coupling_size_MHz": 1.8, "highest_NQR_line_MHz": 0.539}, "O1": {"Vzz_1e21_V_per_m2": 0.65, "asymmetry": 0.0, "isotope": "17O", "quadrupole_coupling_size_MHz": 0.401, "highest_NQR_line_MHz": 0.12}, "O2": {"Vzz_1e21_V_per_m2": 0.83, "asymmetry": 0.0, "isotope": "17O", "quadrupole_coupling_size_MHz": 0.516, "highest_NQR_line_MHz": 0.155}, "Se": {"Vzz_1e21_V_per_m2": -8.06, "asymmetry": 0.9}}}, "structure": {"cell": {"a": 4.05, "c": 9.328}, "sites": [["La", "2g", 0, 0.5, 0.3675], ["Mg", "1a", 0, 0, 0], ["O", "1c", 0.5, 0.5, 0.5], ["O", "1d", 0, 0, 0.5], ["Se", "2g", 0, 0.5, 0.825]], "relaxed_in": "r²SCAN", "starting_structure": "a calculated one, made by putting other elements into a structure from the Materials Project or the Crystallography Open Database and relaxing it with the learned potential PET-OMat"}, "ground_state": {"method": "r²SCAN", "program": "dft", "energy_above_hull_meV_per_atom": 53, "magnetic_order": "none"}, "notes_on_the_results": {"notes": ["Where the asymmetry is near 1, Vzz's sign and axis say little."]}, "run_times": {"this_property": ["r²SCAN single point with electric field gradients (7 atoms, 256 k-points): 10 s on 4 vCPUs (AMD EPYC)."]}}